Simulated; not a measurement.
{"film": "amorphous InGaZnO₄ (cooled at 3 K/ps)", "defect": "one added H", "series": "Added H atoms in amorphous InGaZnO₄ (cooled at 3 K/ps), from site to site", "method": "Plane-wave PAW DFT in our DFT code, at the one k-point (¼, ¼, ¼) and at the film's own fixed lattice. r²SCAN found the structures, with the middle of a smooth cutoff at 330 eV in the searches and then at 540 eV. HSE06, DD-PBE0 and HISS are single points at those structures, at 510 eV. DD-PBE0 has 1/ε∞ = 0.275 of exact exchange, by the film's calculated ε∞, and HISS is a double range-separated hybrid. An even number of electrons was relaxed without spin, and then tested for a lower magnetic state in r²SCAN, but in the hybrids only at saddles with a narrow gap. \"HSE06, relaxed\" is no single point, but has each structure converged again in HSE06. At each charge DFT relaxed starting structures about the site, and for a full shell that stayed there a learned potential proposed more. The lowest form at the site was taken, which needn't be the lowest in the cell. Where hops were searched, it then settled, step by step, into any lower minimum that it reaches with its electrons kept, either over less than 0.2 eV or, if that minimum is no hop away, by a way no higher than its lowest hop. Values are for the settled form unless they say otherwise. H was searched throughout one sphere, of radius 3.5 Å about an O, so its forms lie at different places. At +1 it's a hydroxyl. At −1 it was searched as H⁻ on metal, and separately as a hydroxyl beside two electrons that metals trap within 4.2 Å of the H, and a level takes the lower of those in each method unless it says otherwise. That second search mostly began by drawing two metals together as the O between them made way. It had no learned potential, hops or settling, so how fast its form arises is unknown, and charge 0 wasn't started from it. A hop moves an O or H by over 1.5 Å to another site, or changes what an H is bonded to. It keeps any trapped electrons at every minimum and saddle on its way, and in r²SCAN has a barrier back of at least 0.15 eV. Its barrier is r²SCAN's highest saddle over the start, with no zero-point energy or correction for images. Where it has several, those within 0.1 eV of that one were tested too, and some lower ones, as where its prefactor is large. Its rate adds the waiting time over any of them that lengthens the wait by a quarter or more in some method. An untested one may still be the slowest. A rate is along that one way, and counts no time in any minimum but the start. A hop's end may fall further. A single hop may be undone, so these aren't the activation energies of diffusion. Climbing-image nudged elastic bands (NEBs) ran towards the likeliest neighbouring minima. A saddle was sought at each hump, and any that converged was relaxed down both sides, until saddles, or NEBs with no hump, joined the two ends, or a few rounds had run. The lowest hops found are given, with each sort of end in turn. Rates are from harmonic transition-state theory with quantum modes and no thermal expansion, times Skodje and Truhlar's tunnelling factor for a parabolic barrier. A prefactor is one saddle's rate divided by exp(−barrier/kT), so it includes the zero-point energy, which the barrier leaves out. Every method's rate has r²SCAN's prefactor, in which any other mode within 15 cm⁻¹ of zero counts as 15. The modes are the whole cell's, at the lower cutoff. Structures and charges are r²SCAN's. In, Ga and Zn count as bonded to O within 2.65, 2.35 and 2.5 Å, and to H within 2.45, 2.2 and 2.25. A bond to O is broken or made if it passes that by 0.15 Å on both sides. Coordinates are in Å from the O, the vacant site, the H or the middle of two H.", "film's_making": "The film is modelled by 8 cubic, periodic and stoichiometric cells of 168 atoms, with no surface and no hydrogen of their own. A learned potential cooled each from a melt, at 3 K/ps from 1,900 to 700 K, at no pressure. r²SCAN relaxed the cells to zero pressure, though a cube keeps a shear stress of about 1 GPa, and aged them: it put a vacancy (neutral, and +2) or a proton at each O, or a hydride beside each metal atom, relaxed, undid that and relaxed again, and kept any form that was over 0.04 eV lower with no O–O or metal–metal bond. A wider search can still find lower ones. A sputtered or ALD film isn't made so, and its structure may differ.", "known_errors": "At 34 sites r²SCAN's search was repeated with twice the effort and another seed. Of their 50 lowest barriers, 37 stayed within 0.05 eV. The rest moved by a median of 24%, and three several-fold, mostly as the defect began in another form. At the full cutoff and with opposite finite differences, 12 hops' r²SCAN prefactors moved by 0.08 of a decade (root mean square; 20%), but the harmonic approximation itself wasn't tested. Converged again in cells eight times as large, in r²SCAN at the lower cutoff, 61 barriers moved by 0.10 eV (root mean square; 12% of their mean), and most where the defect rearranges the film widely. Nine more had saddles whose filled level lay over r²SCAN's conduction edge or within 0.3 eV of it, and at least four of those ionised. Even with their electrons kept at the defect, the nine fell by 25% on average (17% in HSE06 at those structures), and two by over 75%. At the same structures, 31 r²SCAN barriers differed in VASP by 0.05 eV (root mean square; 6%). Against the RPA at the same structures, 36 barriers of defects with H were on average 12% lower in r²SCAN, and 7 to 8% in HSE06 and DD-PBE0, while HISS's scattered by 12%. For 24 of bare vacancies, the root mean square difference was 5% in HSE06 and DD-PBE0, 10% in r²SCAN and 14% in HISS. ", "lab_check": "We found no measurement of single hops in a film, or of H⁻'s, so only H⁺'s long-range diffusion was tested. For H⁺ in crystalline In₂O₃, HSE06's diffusivity at 450 °C was 6 times the measured one, within our bar of 30 times, but its activation energy was 44% (0.21 eV) too high, which misses our bar of 25%. In amorphous InGaZnO₄, HSE06's diffusivity (a geometric mean of eight cells) was off from four measured ones by a factor of 12 (from the logarithms' root mean square), within the bar of 30, being about 12 times too low at 100 °C and 19 times too high at 400. Its activation energy was 54% (0.44 eV) over the slope through those four, which misses the bar of 25%, and the other methods' were 46 to 68% over. The search was widened after the first comparison, in which HSE06 had a factor of 14 and 61%. The four are from one study, by way of a later paper's figure, of films rich in H whose ratio we took to be 1:1:1, and don't lie on one line: deuterium's slope up to 200 °C is 0.89 eV, and H's from 300 °C is 1.29. In crystalline ZnO, where we set no bar as measured slopes disagree, HSE06's diffusivity at 300 °C was about 85 times two measured ones, which traps may lower. Models of films' anneals and transistors' drift that were built on like calculations have missed their tests against measurements.", "cell": {"atoms": "In24 Ga24 Zn24 O96", "side_Å": 12.9, "film's_density_g/cm³": 5.88}, "site": "cell 7, site 105, an O that was chosen at random, apart from its cell's others", "charges": [{"charge": "+1", "start": {"hydrogen_is": "a hydroxyl", "hydrogen": [{"nearest_O_Å": 0.974, "next_O_Å": 2.02, "between_those_O_Å": 2.94, "nearest_O's_metals": "Ga at 1.88 Å (4 O), Zn at 2.09 Å (4 O), Zn at 2.39 Å (4 O)", "Bader_charge_e": 0.61}]}, "search": "16 relaxations at neighbouring places, 45 NEBs and 57 saddles", "hops": [{"hop": "the proton moves to another O", "saddles_on_the_way": 2, "H_moves_Å": [2.07], "film's_change": {"furthest_move": "Zn by 1.32 Å", "move_over_0.5_Å": "2 Zn and 1 O", "bonds_broken": "2 Zn–O", "bonds_made": "2 Zn–O"}, "saddle": {"its_unstable_mode_moves_most": "H", "hydrogen": [{"nearest_O_Å": 1.176, "next_O_Å": 1.28, "between_those_O_Å": 2.39, "nearest_O's_metals": "Ga at 1.92 Å (4 O), Zn at 2.00 Å (4 O), Zn at 2.05 Å (4 O)", "Bader_charge_e": 0.63}], "atoms_within_3.5_Å_of_the_moving_H_xyz": "H 0.00 0.00 0.00; O -0.78 -0.87 -0.12; O 0.88 0.65 0.68; Zn -0.76 -0.58 1.86; Zn 0.66 -2.29 -0.48; Ga 2.33 -0.22 1.46; Ga -2.55 -0.94 -0.85; O 1.88 -1.95 1.00; O -0.83 2.57 -1.11; Zn 1.29 2.47 1.08; O 1.41 -1.91 -2.20; In 1.01 2.19 -2.23; Ga -2.53 2.01 -0.85; O -2.73 0.54 -1.92; O -0.95 0.79 3.16; O 2.69 0.91 -1.90", "imaginary_wavenumber_cm⁻¹": 945}, "end": {"hydrogen_is": "a hydroxyl", "hydrogen": [{"nearest_O_Å": 0.973, "next_O_Å": 2.2, "between_those_O_Å": 2.67, "nearest_O's_metals": "Ga at 1.95 Å (4 O), Zn at 2.10 Å (4 O), Zn at 2.16 Å (4 O)", "Bader_charge_e": 0.6}]}, "end_over_the_start_eV": {"r²SCAN": 0.11, "HSE06": 0.1, "DD-PBE0": 0.11, "HISS": 0.14, "HSE06, relaxed": 0.09}, "barrier_eV": {"r²SCAN": 0.43, "HSE06": 0.41, "DD-PBE0": 0.42, "HISS": 0.46, "HSE06, relaxed": 0.4}, "barrier's_range_across_methods": {"eV": 0.06, "percent_of_their_mean": 15}, "zero-point_change_eV": -0.12, "other_saddles_that_slow_it": [{"over_r²SCAN's_highest_eV": {"r²SCAN": -0.19, "HSE06": -0.2, "DD-PBE0": -0.21, "HISS": -0.28}, "imaginary_wavenumber_cm⁻¹": 48, "zero-point_change_eV": 0.01, "prefactor_THz": {"100 °C": 3.4, "250 °C": 3.7, "400 °C": 3.9}}], "rates": {"100 °C": {"prefactor_THz": 910.0, "log10_of_the_rate_per_second": {"r²SCAN": 9.0, "HSE06": 9.2, "DD-PBE0": 9.1, "HISS": 8.7, "HSE06, relaxed": 9.3}, "range_in_decades": 0.7, "H's_rate_over_D's": 3.3}, "250 °C": {"prefactor_THz": 270.0, "log10_of_the_rate_per_second": {"r²SCAN": 10.0, "HSE06": 10.2, "DD-PBE0": 10.1, "HISS": 9.9, "HSE06, relaxed": 10.3}, "range_in_decades": 0.4, "H's_rate_over_D's": 2.0}, "400 °C": {"prefactor_THz": 140.0, "log10_of_the_rate_per_second": {"r²SCAN": 10.6, "HSE06": 10.7, "DD-PBE0": 10.7, "HISS": 10.6, "HSE06, relaxed": 10.8}, "range_in_decades": 0.2, "H's_rate_over_D's": 1.6}}, "notes": ["Its rates, and H's over D's (in r²SCAN), count the other saddle given too, while the barrier and the prefactor beside them are those of r²SCAN's highest alone. A height over it is from single points at both saddles, as the search left them, with spin tested only at a narrow gap. Relaxed HSE06 takes HSE06's."]}, {"hop": "the proton moves to another O", "saddles_on_the_way": 2, "H_moves_Å": [1.03], "film's_change": {"furthest_move": "Zn by 1.26 Å", "move_over_0.5_Å": "2 Zn", "bonds_broken": "2 Zn–O", "bonds_made": "2 Zn–O"}, "saddle": {"its_unstable_mode_moves_most": "H", "hydrogen": [{"nearest_O_Å": 1.22, "next_O_Å": 1.25, "between_those_O_Å": 2.46, "nearest_O's_metals": "Ga at 1.88 Å (4 O), In at 2.24 Å (6 O), In at 2.24 Å (6 O)", "Bader_charge_e": 0.63}], "atoms_within_3.5_Å_of_the_moving_H_xyz": "H 0.00 0.00 0.00; O -0.62 0.73 -0.75; O 0.79 -0.54 0.80; Zn 1.41 1.21 1.33; In 1.06 0.71 -2.23; Zn -0.77 -1.85 1.70; Ga -2.48 0.47 -0.79; O -1.05 -2.49 -0.06; O 1.65 2.25 -0.50; O -0.23 2.27 1.78; In -0.40 2.92 -0.30; Ga 2.28 -1.53 1.42; O -2.91 0.64 0.97; O 2.71 -0.55 -1.86; O -0.96 -0.61 3.17; O -2.76 -0.93 -1.91", "imaginary_wavenumber_cm⁻¹": 1006}, "end": {"hydrogen_is": "a hydroxyl", "hydrogen": [{"nearest_O_Å": 0.999, "next_O_Å": 1.77, "between_those_O_Å": 2.73, "nearest_O's_metals": "Ga at 1.91 Å (4 O), In at 2.26 Å (6 O), In at 2.31 Å (6 O)", "Bader_charge_e": 0.63}]}, "end_over_the_start_eV": {"r²SCAN": 0.45, "HSE06": 0.5, "DD-PBE0": 0.52, "HISS": 0.6, "HSE06, relaxed": 0.49}, "barrier_eV": {"r²SCAN": 0.61, "HSE06": 0.69, "DD-PBE0": 0.73, "HISS": 0.86, "HSE06, relaxed": 0.69}, "barrier's_range_across_methods": {"eV": 0.25, "percent_of_their_mean": 35}, "zero-point_change_eV": -0.15, "rates": {"100 °C": {"prefactor_THz": 480.0, "log10_of_the_rate_per_second": {"r²SCAN": 6.4, "HSE06": 5.3, "DD-PBE0": 4.9, "HISS": 3.1, "HSE06, relaxed": 5.4}, "range_in_decades": 3.3, "H's_rate_over_D's": 2.8}, "250 °C": {"prefactor_THz": 160.0, "log10_of_the_rate_per_second": {"r²SCAN": 8.3, "HSE06": 7.5, "DD-PBE0": 7.2, "HISS": 5.9, "HSE06, relaxed": 7.6}, "range_in_decades": 2.4, "H's_rate_over_D's": 2.4}, "400 °C": {"prefactor_THz": 87.0, "log10_of_the_rate_per_second": {"r²SCAN": 9.4, "HSE06": 8.8, "DD-PBE0": 8.5, "HISS": 7.5, "HSE06, relaxed": 8.8}, "range_in_decades": 1.9, "H's_rate_over_D's": 2.1}}}, {"hop": "the proton moves to another O", "saddles_on_the_way": 4, "at_the_highest": "a rearrangement on the way", "H_moves_Å": [2.85], "film's_change": {"furthest_move": "In by 1.81 Å", "move_over_0.5_Å": "1 In, 2 Zn and 1 O", "bonds_broken": "3 In–O and 2 Zn–O", "bonds_made": "2 In–O and 2 Zn–O"}, "saddle": {"its_unstable_mode_moves_most": "In", "hydrogen": [{"nearest_O_Å": 0.999, "next_O_Å": 1.78, "between_those_O_Å": 2.77, "nearest_O's_metals": "Ga at 1.95 Å (4 O), In at 2.25 Å (4 O), In at 2.29 Å (6 O)", "Bader_charge_e": 0.62}], "moving_O's_metals": "Zn at 2.05 Å (4 O), In at 2.20 Å (6 O), In at 2.28 Å (6 O), In at 2.34 Å (6 O)", "atoms_within_3.5_Å_of_the_moving_O_xyz": "O 0.00 0.00 0.00; Zn -0.29 -0.98 1.78; In -2.06 0.79 0.02; In 0.33 1.41 -1.76; In 1.89 0.87 1.07; In -1.00 -2.34 -0.91; O -1.53 0.65 -2.22; O -2.60 -1.16 -0.46; O -1.90 0.09 2.22; O 1.38 -0.21 -2.61; O 2.00 2.10 -0.61; O 0.38 1.87 2.32; O 1.53 -0.82 2.46; O -0.61 -2.80 1.16; O -1.33 2.77 -0.44; O 3.16 -0.77 0.33; O 1.17 -2.91 -1.18; H 1.53 -3.05 -0.26", "imaginary_wavenumber_cm⁻¹": 76}, "end": {"hydrogen_is": "a hydroxyl", "hydrogen": [{"nearest_O_Å": 0.989, "next_O_Å": 1.89, "between_those_O_Å": 2.86, "nearest_O's_metals": "Ga at 1.94 Å (4 O), In at 2.34 Å (6 O), In at 2.37 Å (5 O)", "Bader_charge_e": 0.6}]}, "end_over_the_start_eV": {"r²SCAN": 0.79, "HSE06": 0.85, "DD-PBE0": 0.87, "HISS": 0.95, "HSE06, relaxed": 0.84}, "barrier_eV": {"r²SCAN": 1.01, "HSE06": 1.1, "DD-PBE0": 1.13, "HISS": 1.24, "HSE06, relaxed": 1.08}, "barrier's_range_across_methods": {"eV": 0.24, "percent_of_their_mean": 21}, "zero-point_change_eV": -0.03, "rates": {"100 °C": {"prefactor_THz": 17.0, "log10_of_the_rate_per_second": {"r²SCAN": -0.4, "HSE06": -1.6, "DD-PBE0": -2.0, "HISS": -3.5, "HSE06, relaxed": -1.4}, "range_in_decades": 3.2, "H's_rate_over_D's": 1.0}, "250 °C": {"prefactor_THz": 15.0, "log10_of_the_rate_per_second": {"r²SCAN": 3.5, "HSE06": 2.6, "DD-PBE0": 2.3, "HISS": 1.2, "HSE06, relaxed": 2.8}, "range_in_decades": 2.3, "H's_rate_over_D's": 1.0}, "400 °C": {"prefactor_THz": 14.0, "log10_of_the_rate_per_second": {"r²SCAN": 5.6, "HSE06": 5.0, "DD-PBE0": 4.7, "HISS": 3.9, "HSE06, relaxed": 5.1}, "range_in_decades": 1.8, "H's_rate_over_D's": 1.0}}}]}, {"charge": "−1", "start": {"hydrogen_is": "H on metal", "hydrogen": [{"nearest_O_Å": 2.303, "its_metals": "Ga at 1.70 Å (4 O), Zn at 1.87 Å (4 O)", "Bader_charge_e": -0.5}]}, "search": "22 relaxations at neighbouring places, 16 NEBs and 21 saddles", "ionising": "It can give electrons to the conduction band, as it becomes a hydroxyl. In r²SCAN the lowest such way found has its top 1.59 eV over the start. That is only an upper bound, and has no rate, since the band lies well over its true edge at this k-point.", "hops": [{"hop": "H moves among the metals", "saddles_on_the_way": 1, "H_moves_Å": [2.85], "film's_change": {"furthest_move": "O by 0.75 Å", "move_over_0.5_Å": "1 O", "bonds_broken": "1 Ga–O"}, "saddle": {"its_unstable_mode_moves_most": "H", "hydrogen": [{"nearest_O_Å": 2.29, "its_metals": "Ga at 1.92 Å (4 O), In at 1.96 Å (5 O)", "Bader_charge_e": -0.47}], "atoms_within_3.5_Å_of_the_moving_H_xyz": "H 0.00 0.00 0.00; Ga 0.75 1.74 -0.27; In 1.04 -1.29 1.06; O 2.21 0.48 0.35; O -1.13 1.98 -0.66; O -1.00 -1.23 1.89; O -0.19 0.06 -2.58; Ga -1.78 0.75 -1.88; Ga -2.37 -1.18 0.70; O -2.86 -0.24 -0.78; O 0.68 -3.14 0.16; Zn -0.91 0.31 3.11; O 2.03 -1.82 -1.79; Ga 0.56 -1.62 -2.80; O 1.35 2.95 1.05; O 0.73 1.24 3.11; O 1.38 2.57 -1.86", "imaginary_wavenumber_cm⁻¹": 162}, "end": {"hydrogen_is": "H on metal", "hydrogen": [{"nearest_O_Å": 2.217, "its_metals": "Ga at 1.53 Å (3 O)", "Bader_charge_e": -0.37}]}, "end_over_the_start_eV": {"r²SCAN": 0.78, "HSE06": 0.74, "DD-PBE0": 0.72, "HISS": 0.59, "HSE06, relaxed": 0.75}, "barrier_eV": {"r²SCAN": 0.97, "HSE06": 1.01, "DD-PBE0": 1.01, "HISS": 1.02, "HSE06, relaxed": 1.02}, "barrier's_range_across_methods": {"eV": 0.05, "percent_of_their_mean": 5}, "zero-point_change_eV": -0.04, "rates": {"100 °C": {"prefactor_THz": 6.9, "log10_of_the_rate_per_second": {"r²SCAN": -0.2, "HSE06": -0.8, "DD-PBE0": -0.8, "HISS": -0.9, "HSE06, relaxed": -0.9}, "range_in_decades": 0.7, "H's_rate_over_D's": 1.3}, "250 °C": {"prefactor_THz": 5.7, "log10_of_the_rate_per_second": {"r²SCAN": 3.4, "HSE06": 3.0, "DD-PBE0": 3.1, "HISS": 2.9, "HSE06, relaxed": 3.0}, "range_in_decades": 0.5, "H's_rate_over_D's": 1.2}, "400 °C": {"prefactor_THz": 5.2, "log10_of_the_rate_per_second": {"r²SCAN": 5.5, "HSE06": 5.2, "DD-PBE0": 5.2, "HISS": 5.1, "HSE06, relaxed": 5.1}, "range_in_decades": 0.4, "H's_rate_over_D's": 1.2}}}, {"hop": "from H on metal to a hydroxyl", "saddles_on_the_way": 2, "H_moves_Å": [1.69], "film's_change": {"furthest_move": "Ga by 0.85 Å", "move_over_0.5_Å": "1 Ga, 2 O and 1 In", "bonds_broken": "1 In–O and 1 Ga–O", "bonds_made": "1 In–O and 1 Ga–O"}, "saddle": {"its_unstable_mode_moves_most": "H", "hydrogen": [{"nearest_O_Å": 1.314, "next_O_Å": 2.94, "between_those_O_Å": 3.81, "nearest_O's_metals": "Ga at 1.89 Å (5 O), In at 2.09 Å (5 O), Ga at 2.25 Å (5 O)", "its_metals": "Ga at 1.70 Å (3 O)", "Bader_charge_e": 0.09}], "atoms_within_3.5_Å_of_the_moving_H_xyz": "H 0.00 0.00 0.00; O -0.21 1.30 0.01; Ga 0.76 -1.44 -0.47; Ga -2.01 1.71 0.41; In 0.78 2.35 -1.50; O 1.06 -1.39 -2.37; Ga 0.79 2.26 1.78; O 2.48 -1.82 0.15; O -2.84 0.31 1.26; O -0.34 -3.02 -0.87; O 1.99 0.74 2.37; O -1.04 2.21 2.16; Zn -2.11 -2.49 -0.18; O -2.75 1.52 -1.45; Ga -2.14 -0.62 2.66", "imaginary_wavenumber_cm⁻¹": 1011}, "end": {"hydrogen_is": "a hydroxyl", "hydrogen": [{"nearest_O_Å": 1.015, "next_O_Å": 3.0, "between_those_O_Å": 3.64, "nearest_O's_metals": "Ga at 1.89 Å (5 O), In at 2.09 Å (5 O)", "Bader_charge_e": 0.46}], "trapped_electrons": {"of_the_highest_filled_level": "Ga with 3 O has 22% (and gains 0.83 e)"}}, "end_over_the_start_eV": {"r²SCAN": 0.91, "HSE06": 1.04, "DD-PBE0": 1.1, "HISS": 1.27, "HSE06, relaxed": 1.0}, "barrier_eV": {"r²SCAN": 1.11, "HSE06": 1.23, "DD-PBE0": 1.26, "HISS": 1.4, "HSE06, relaxed": 1.22}, "barrier's_range_across_methods": {"eV": 0.28, "percent_of_their_mean": 23}, "zero-point_change_eV": -0.09, "rates": {"100 °C": {"prefactor_THz": 1600.0, "log10_of_the_rate_per_second": {"HSE06": -1.4, "DD-PBE0": -1.9, "HISS": -3.6, "HSE06, relaxed": -1.3}, "range_in_decades": 2.4, "H's_rate_over_D's": 2.7}, "250 °C": {"prefactor_THz": 750.0, "log10_of_the_rate_per_second": {"HSE06": 3.1, "DD-PBE0": 2.7, "HISS": 1.4, "HSE06, relaxed": 3.1}, "range_in_decades": 1.7, "H's_rate_over_D's": 2.0}, "400 °C": {"prefactor_THz": 540.0, "log10_of_the_rate_per_second": {"HSE06": 5.5, "DD-PBE0": 5.3, "HISS": 4.3, "HSE06, relaxed": 5.6}, "range_in_decades": 1.3, "H's_rate_over_D's": 1.7}}, "notes": ["At the saddle, in r²SCAN, the highest filled level lies over the conduction edge or within 0.3 eV of it, so in a larger cell the band may take its electrons.", "At the end, in r²SCAN, HSE06, HISS and relaxed HSE06, the highest filled level lies over the conduction edge or within 0.3 eV of it, so in a larger cell the band may take its electrons."]}]}], "note_on_the_runs": "A run of rough relaxations has up to four, with the time of all and the steps of the longest.", "run_times": ["rough r²SCAN relaxations of a search, in our DFT code, 10 runs (169 atoms): 197 to 490 s each on 8 vCPUs (AMD EPYC).", "rough r²SCAN bands, with their saddles and descents, in our DFT code, 61 runs (169 atoms): 97 to 2,113 s each on 8 vCPUs (AMD EPYC, Intel Xeon).", "r²SCAN saddle search and single point, in our DFT code, 6 runs (169 atoms): 246 to 370 s each on 8 vCPUs (AMD EPYC).", "single points in HSE06, DD-PBE0, HISS, with the search for lower states, in our DFT code, 10 runs (169 atoms): 37 to 90 s each on one H200.", "HSE06 saddle search and single point, in our DFT code, 5 runs (169 atoms): 29 to 36 s each on one H200.", "r²SCAN relaxation and single point, in our DFT code, 5 runs (169 atoms): 251 to 407 s each on 8 vCPUs (AMD EPYC, Intel Xeon).", "HSE06 relaxation and single point, in our DFT code, 4 runs (169 atoms): 20 to 23 s each on one H200.", "the whole cell's rough r²SCAN force constants, by finite differences, in our DFT code, 7 runs (169 atoms): 168 to 410 s each on one H200.", "HSE06 relaxation and single point, in our DFT code (169 atoms): 26 s on one H100.", "the whole cell's rough r²SCAN force constants, by finite differences, in our DFT code (169 atoms): 203 s on one H100.", "single points in r²SCAN, HSE06, DD-PBE0, HISS, with the search for lower states, in our DFT code, 2 runs (169 atoms): 41 to 46 s each on one H100."]}